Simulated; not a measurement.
{"title": "Selective deposition: binding and first reactions of HfCp(NMe₂)₃ [(cyclopentadienyl)tris(dimethylamido)hafnium] on bare C54-TiSi₂(001)", "notation": "A star marks what is bound to the surface. Cp is cyclopentadienyl and NMe₂ is dimethylamido.", "series": [{"series": "Selective deposition: HfCp(NMe₂)₃ [(cyclopentadienyl)tris(dimethylamido)hafnium] on each surface", "what_changes": "the surface"}, {"series": "Selective deposition: each precursor on bare C54-TiSi₂(001)", "what_changes": "the precursor"}], "method": {"slab": "The slab was cut from the bulk crystal, with 4 atomic layers. The lowest 2 are held at the bulk's places. For this record DFT relaxed all but the 48 held atoms of the slab's 96 (Ti₃₂Si₆₄), in a periodic cell of 12.55 by 12.62 Å at 98° (1.57 nm²) that is 27.5 Å high.", "dft": "Plane-wave PAW DFT, with a cutoff of 510 eV (around which the plane waves fade out), a 3×3 mesh of k-points centred on Γ, Gaussian smearing of 0.2 eV and a dipole correction. Each gas is one molecule in a box, at the same cutoff. Structures were converged on r²SCAN+rVV10's own forces, to 0.03 eV/Å unless a doubt says otherwise, by our optimiser, in which a learned potential only chooses the next point. Each energy is then a single point with a search for lower electronic states, magnetic ones included. The values in optB88-vdW, rev-vdW-DF2 and RPBE are such single points on r²SCAN+rVV10's structures, and not those methods' own minima or saddles. RPBE has no dispersion term, so can put a state that dispersion binds, as it does a large adsorbed molecule, far too high.", "search_for_poses": "Poses of the whole molecule were proposed by the learned potential PET-MAD-S 1.6.0 and another learned potential, from 240 starts and by brief heating. DFT relaxed 7 of the lowest. The bound state is the lowest that stayed whole, of those and of the reactions' own starts, and a lower one may exist.", "search_for_reactions": "The sorts of reaction were chosen by rule, from the molecule's groups and the face's sites. Each was searched with the potential PET-MAD (PET-MAD-S 1.6, learned from r²SCAN without spin), with D3(BJ) added, from many docked starts at a few sites of each kind and from the lowest poses, by climbing from half-made bonds and by driving them. DFT followed the likeliest paths of the likeliest sorts, going by their tops and by how firmly their products are held. A product is its own path's, and a lower one may lie at another site. A saddle has a negative curvature in DFT, and was followed down on both sides. No barrier was searched for between the gas, the bound state and a path's own start. A lower path, or another reaction altogether, may exist.", "warnings": "The optimiser's points go through the program's interface for dynamics, which can warn of a trajectory's energy whenever the search jumps to an unrelated structure. A real change of electronic state at a given structure shows against its single point, and is then listed as a doubt.", "states": "All of these are r²SCAN+rVV10's, unless a key names another method. An atom's number is its place in the cell, and a bonded neighbour is any atom within about 1.3 times the sum of the covalent radii, which at a saddle can be a mere contact. Energies count from the surface before the step, with any arriving gas far away. An imaginary wavenumber is from DFT's curvature along a direction that the optimiser's model gave, so its size is a lower limit. Atoms' moments are Hirshfeld's. Where a molecule has no bound empty level, its LUMO is a state of its box. The dipole is the whole cell's, and is positive where its positive end is on top. Lists of vibrations hold the other atoms still, and so can give a smaller imaginary one. Positions are those of the molecule and the atoms that hold it, with the vacuum along +z."}, "known_errors": ["This method's transition states missed our check against measurements: r²SCAN+rVV10 put 18 of 19, mostly of small molecules on silicon and metals, lower against the gas than experiments do, and was off by 0.38 eV on average (76% of their mean size, or 3.7 decades in a rate at 250 °C), and rev-vdW-DF2 by 0.30 eV (59%). A second check judged r²SCAN+rVV10's mean errors by pass marks that we fixed beforehand. Its measurements are mostly of small molecules, and its desorptions mostly of weakly bound ones, near 200 K. The 55 free-energy barriers to desorption from metals were 22% off, mostly too high, which passes, but is no better than guessing one value for all (rev-vdW-DF2 was 30% off, mostly too low, and misses). Without Au and Ag r²SCAN+rVV10's error is 32%, which would miss. The 31 on bare oxides and graphite were 18% off, which passes (rev-vdW-DF2 was 29% off, and misses). The 20 prefactors of desorption were 1.5 decades off, mostly too high, which only just passes, but is no better than guessing one value for all. The 16 free-energy barriers to a first reaction on metals were 26% off, mostly too low, which misses (rev-vdW-DF2 was 26% off, mostly too low, and misses). The 14 free-energy barriers to a layer's decomposition on metals were 51% off, mostly too high, which misses, and is no better than guessing one value for all (rev-vdW-DF2 was 50% off, and misses). The worst was four times too high, in a perfect layer that left its fragments no free site, and 3 more layers gave no value. The 10 chances that a precursor reacts at a collision were 4.2 decades off, too high in 8, which misses, and is no better than guessing one value for all (rev-vdW-DF2 was 4.0 decades off, too high in 8, and misses). About half of those references are our estimates from the dose that saturates a face, whereas the calculation is for its best site. The 12 chances that H₂ or CH₄ reacts at a collision with a metal were 1.6 decades off, too high in 12, which passes (rev-vdW-DF2 was 1.0 decades off, too high in 10, and passes). The 43 full layers' densities were 27% off, which misses. On metals the outcome was right for 42 of 43 molecules that react on heating, and 18 of 27 that leave whole, which misses. Another 5 of its slowest cases hadn't ended. No rate was checked for a precursor of Mo, Ru or Hf, on a native oxide, or for any precursor on a layer.", "In r²SCAN+rVV10, 39 bound states moved by 0.02 eV on average (1% of the binding), and by 0.2 eV at most. The tops of 34 fastest reactions moved by 0.11 eV (11% of the barrier): four were lower by 0.1 to 0.5 eV, and three were higher, the worst by 0.8 and 1.2 eV. Once a slower reaction's top fell by 0.5 eV, which made it the fastest. Both searches share their potentials and their rules for sites, so they can miss the same path.", "Outside the rates, energies are electronic ones, extrapolated to no smearing, with no zero-point, thermal or entropy terms and no spin–orbit coupling. They hold for this slab and coverage, and the slab's size wasn't varied for this case.", "The face is one ideal slab, without steps, defects or impurities other than any that its description names, and it carries one such molecule in each cell.", "These are calculated steps on ideal slabs, and no forecast of whether or where a film grows, even where the methods agree. A rule that we built on such steps called 22 of 50 published cases of selective deposition rightly (44%), where always saying “no selectivity” gets 25.", "The TiSi₂(001) slab isn't in its lowest form. The values here count from the slab as it was prepared, unless they say otherwise. We didn't test whether a state has taken a lower form."], "doubts": ["Some of these results are doubtful; see the notes after them."], "binding": {"value": {"quantity": "adsorption energy, which is negative where it binds. With its sign turned it's the barrier to desorption, if none lies in the way of adsorption", "eV": {"r²SCAN+rVV10": -2.32, "optB88-vdW": -2.26, "rev-vdW-DF2": -2.16, "RPBE": 0.78}, "agreement": "The slab's 3 methods with dispersion agree on the sign, and span 0.16 eV, or 7% of r²SCAN+rVV10's value. RPBE, without dispersion, has the opposite sign to r²SCAN+rVV10."}, "relaxed_poses_above_the_lowest_in_r²SCAN+rVV10_eV": "0.00, 0.65, 0.69, 0.82, 0.86, 0.91, 0.93. These are the relaxations' own energies, before any search for a lower magnetic state.", "held_by": "2 bonds between its Hf and the face's Si, 2 bonds between its N and the face's Ti and 1 bond between its C and the face's Ti", "shortest_distances_Å": {"its Hf to the face's Si": 2.68, "its N to the face's Ti": 2.13, "its C to the face's Ti": 2.49}, "its_most_stretched_bond": "Hf–C, by 63%", "states": {"the surface alone": {"bonded_neighbours_Å": {"Si81": "Si93 2.51, Si58 2.60, Si90 2.72, Si94 2.84, Ti49 2.55, Ti77 2.70, Ti73 2.79, Ti74 2.80", "Si90": "Si66 2.43, Si86 2.51, Si81 2.72, Ti73 2.58, Ti56 2.60, Ti74 2.78, Ti80 2.86"}, "bader_charges_e": {"Si81": -0.58, "Si90": -0.66}, "work_function_eV": 3.84, "dipole_e_Å": 0.05}, "the free molecule": {"bonded_neighbours_Å": {"Hf97": "N127 2.04, N109 2.04, N118 2.05, C101 2.51, C100 2.53, C102 2.54, C98 2.56, C99 2.56"}, "bader_charges_e": {"Hf97": 2.35}, "homo_lumo_gap_eV": {"r²SCAN+rVV10": 3.83}}, "the bound molecule": {"bonded_neighbours_Å": {"Si81": "Si58 2.48, Si94 2.64, Si90 2.82, Si93 2.87, Ti49 2.53, Ti74 2.72, Ti77 2.76, Ti73 2.77, Hf97 2.68", "Si90": "Si66 2.50, Si86 2.61, Si81 2.82, Ti56 2.63, Ti73 2.72, Ti80 2.79, Ti74 2.80, Hf97 2.70", "Hf97": "N118 2.03, N109 2.38, N127 2.39, C100 2.54, C119 2.73, Si81 2.68, Si90 2.70"}, "bader_charges_e": {"Si81": -0.79, "Si90": -0.78, "Hf97": 2.07, "sum over the atoms from the gas": -0.53}, "work_function_eV": 3.35, "dipole_e_Å": 0.45}}, "vibrations": {"method": "r²SCAN+rVV10, harmonic, with imaginary wavenumbers written as negative", "moving_atoms": "C11H23HfN3Si2", "zero_point_energy_less_the_reactants_eV": 0.03, "wavenumbers_per_cm": [3229, 3213, 3192, 3164, 3144, 3114, 3107, 3084, 3079, 2993, 2982, 2980, 2978, 2972, 2968, 2961, 2956, 2945, 2936, 2935, 2925, 2912, 2905, 1520, 1497, 1495, 1486, 1479, 1475, 1473, 1470, 1467, 1455, 1451, 1449, 1443, 1442, 1438, 1436, 1425, 1415, 1413, 1397, 1390, 1356, 1269, 1265, 1220, 1218, 1178, 1145, 1144, 1137, 1134, 1106, 1105, 1095, 1094, 1088, 1081, 1063, 1061, 1034, 1029, 1026, 1017, 926, 909, 904, 889, 871, 847, 808, 749, 719, 687, 616, 607, 505, 503, 502, 427, 416, 371, 363, 359, 350, 336, 333, 320, 307, 279, 278, 256, 245, 242, 239, 235, 226, 221, 216, 210, 207, 204, 199, 198, 183, 171, 154, 142, 120, 116, 110, 100, 90, 73, 67, 53, 48, 46]}, "positions_Å": "Ti73 0.47 2.41 12.61; Ti74 3.98 -0.75 12.60; Ti77 4.98 3.92 12.52; Si81 3.17 1.84 12.39; Si90 1.24 -0.20 12.50; Hf97 2.27 0.90 14.73; C98 5.15 3.89 15.00; C99 3.76 3.93 15.18; C100 3.38 2.80 15.98; C101 4.60 2.14 16.34; C102 5.66 2.77 15.71; H103 5.75 4.73 14.64; H104 3.13 4.76 14.91; H105 2.49 2.82 16.60; H106 4.67 1.29 17.01; H107 6.70 2.47 15.75; C108 -0.82 1.69 15.25; N109 0.39 2.36 14.74; C110 0.42 3.65 15.45; H111 -0.74 1.51 16.33; H112 -1.71 2.32 15.09; H113 -0.99 0.73 14.77; H114 1.26 4.26 15.14; H115 -0.50 4.22 15.26; H116 0.47 3.49 16.54; C117 0.14 -1.43 15.77; N118 1.13 -0.39 15.81; C119 1.51 -0.08 17.17; H120 -0.23 -1.55 14.74; H121 0.54 -2.40 16.10; H122 -0.74 -1.20 16.39; H123 1.88 -0.96 17.72; H124 2.34 0.65 17.20; H125 0.69 0.37 17.76; C126 5.37 -0.60 15.25; N127 4.00 -0.76 14.73; C128 3.52 -2.00 15.37; H129 5.99 -1.46 14.96; H130 5.83 0.31 14.88; H131 5.36 -0.56 16.35; H132 3.44 -1.87 16.46; H133 4.22 -2.82 15.19; H134 2.55 -2.30 14.99"}, "reactions": [{"sort": "scission of its Hf–NMe₂ bond", "equation": "HfCp(NMe₂)₃ → Hf(C₅H₅)(NMe₂)₂* + NMe₂*", "reacting_bonds": {"where_the_path's_search_began": "with the molecule's Hf brought to a Si atom bonded to two Si and four Ti, and its N to a Ti atom bonded to eight Si and two Ti", "bonds_to_break": ["Hf97–N127"], "pairs_that_the_search_drew_together": ["Hf97–Si88", "N127–Ti79"]}, "outcome": "One saddle was found on the path.", "doubts": ["Some of these results are doubtful; see the notes after them."], "values": [{"quantity": "barrier, from the bound molecule to the highest saddle", "eV": {"r²SCAN+rVV10": 0.02, "optB88-vdW": 0.07, "rev-vdW-DF2": 0.0, "RPBE": -0.06}, "agreement": "The slab's 3 methods with dispersion span 0.07 eV."}, {"quantity": "energy of the highest saddle, from the reactants apart", "eV": {"r²SCAN+rVV10": -2.3, "optB88-vdW": -2.19, "rev-vdW-DF2": -2.16, "RPBE": 0.72}, "agreement": "The slab's 3 methods with dispersion agree on the sign, and span 0.14 eV, or 6% of r²SCAN+rVV10's value. RPBE, without dispersion, has the opposite sign to r²SCAN+rVV10."}, {"quantity": "largest rise to a saddle on the path itself", "definition": "The energy of the saddle less that of the path's start.", "eV": {"r²SCAN+rVV10": 0.09, "optB88-vdW": 0.09, "rev-vdW-DF2": 0.07, "RPBE": 0.07}, "agreement": "The slab's 3 methods with dispersion span 0.02 eV, or 22% of r²SCAN+rVV10's value."}, {"quantity": "reaction energy with all the products on the surface, from the reactants apart", "eV": {"r²SCAN+rVV10": -2.7, "optB88-vdW": -2.53, "rev-vdW-DF2": -2.52, "RPBE": 0.29}, "agreement": "The slab's 3 methods with dispersion agree on the sign, and span 0.18 eV, or 7% of r²SCAN+rVV10's value. RPBE, without dispersion, has the opposite sign to r²SCAN+rVV10."}], "states": [{"state": "the path's start", "is": "a minimum", "energy_eV": -2.38, "lengths_Å": {"Hf97–N127": 3.35, "Hf97–Si88": 2.79, "N127–Ti79": 2.02}, "bonded_neighbours_Å": {"Ti79": "N127 2.02, 8 Si at 2.68 to 2.88", "Si88": "Si63 2.46, Si92 2.57, Si95 2.76, Ti56 2.63, Ti79 2.68, Ti80 2.76, Ti74 2.83, Hf97 2.79", "Hf97": "N109 2.14, N118 2.24, C102 2.50, C101 2.50, C98 2.56, C100 2.56, C99 2.61, Si95 2.79, Si88 2.79", "N127": "C128 1.45, C126 1.45, Ti79 2.02"}, "bader_charges_e": {"Ti79": 1.45, "Si88": -0.81, "Hf97": 2.07, "N127": -1.19, "sum over the atoms from the gas": -0.37}, "work_function_eV": 3.26, "dipole_e_Å": 0.53, "other_bonds_since_the_reactants": "Ti80–N118 and Si95–Hf97 formed, and Si84–Si96 parted"}, {"state": "the saddle", "is": "a saddle", "energy_eV": -2.3, "lengths_Å": {"Hf97–N127": 3.75, "Hf97–Si88": 2.74, "N127–Ti79": 2.1}, "imaginary_wavenumber_per_cm": 164, "bonded_neighbours_Å": {"Ti79": "N127 2.10, 8 Si at 2.66 to 2.86", "Si88": "Si63 2.46, Si92 2.57, Si95 2.73, Ti56 2.64, Ti79 2.66, Ti80 2.76, Ti74 2.83, Hf97 2.74", "Hf97": "N109 2.14, N118 2.24, C102 2.50, C101 2.51, C98 2.55, C100 2.55, C99 2.59, Si88 2.74, Si95 2.78", "N127": "C128 1.46, C126 1.46, Ti79 2.10"}, "bader_charges_e": {"Ti79": 1.4, "Si88": -0.82, "Hf97": 2.02, "N127": -1.2, "sum over the atoms from the gas": -0.46}, "work_function_eV": 3.22, "dipole_e_Å": 0.57, "other_bonds_since_the_reactants": "Ti80–N118 and Si95–Hf97 formed, and Si84–Si96 parted"}, {"state": "the path's end", "is": "a minimum", "energy_eV": -2.7, "lengths_Å": {"Hf97–N127": 4.29, "Hf97–Si88": 2.7, "N127–Ti79": 2.6}, "bonded_neighbours_Å": {"Ti79": "8 Si at 2.59 to 2.87, N127 2.60", "Si88": "Si63 2.45, Si92 2.54, Si95 2.71, Ti56 2.62, Ti79 2.65, Ti80 2.72, Ti74 2.83, Hf97 2.70", "Hf97": "N109 2.15, N118 2.25, C102 2.51, C101 2.52, C98 2.54, C100 2.55, C99 2.58, Si88 2.70, Si95 2.78", "N127": "C128 1.47, C126 1.47, Si87 1.86, Ti79 2.60"}, "bader_charges_e": {"Ti79": 1.28, "Si88": -0.82, "Hf97": 1.97, "N127": -1.44, "sum over the atoms from the gas": -0.77}, "work_function_eV": 3.18, "dipole_e_Å": 0.6, "other_bonds_since_the_reactants": "Ti74–C108, Ti80–N118, Si87–N127 and Si95–Hf97 formed, and Si84–Si96 parted"}], "vibrations_at_its_top": {"method": "r²SCAN+rVV10, harmonic, with imaginary wavenumbers written as negative", "moving_atoms": "C11H23HfN3Si3Ti", "zero_point_energy_less_the_reactants_eV": 0.07, "wavenumbers_per_cm": [3267, 3245, 3227, 3221, 3190, 3173, 3140, 3083, 3080, 3073, 3017, 2999, 2993, 2991, 2966, 2957, 2947, 2939, 2928, 2910, 2839, 2832, 2718, 1528, 1498, 1497, 1493, 1480, 1472, 1471, 1469, 1467, 1464, 1459, 1454, 1447, 1444, 1443, 1438, 1427, 1415, 1405, 1399, 1395, 1381, 1282, 1235, 1224, 1217, 1154, 1149, 1136, 1128, 1127, 1121, 1103, 1098, 1097, 1091, 1079, 1074, 1040, 1039, 1037, 1034, 1028, 956, 924, 916, 909, 883, 860, 858, 801, 788, 779, 619, 615, 546, 534, 507, 436, 431, 398, 366, 340, 328, 324, 319, 317, 304, 299, 292, 289, 278, 272, 262, 254, 245, 243, 237, 230, 227, 222, 219, 204, 198, 190, 187, 184, 173, 170, 166, 166, 146, 138, 129, 125, 106, 104, 87, 71, 61, 53, 40, -169]}, "positions_Å": {"the saddle": "Ti79 1.53 7.01 12.65; Ti80 -2.13 10.13 12.57; Si88 0.54 9.48 12.47; Hf97 -0.47 8.71 14.90; C98 -0.71 8.09 17.36; C99 -1.95 7.73 16.78; C100 -1.72 6.70 15.85; C101 -0.34 6.39 15.86; C102 0.28 7.25 16.79; H103 -0.57 8.85 18.10; H104 -2.90 8.15 17.04; H105 -2.48 6.20 15.25; H106 0.15 5.63 15.27; H107 1.33 7.27 17.02; C108 1.48 11.28 14.98; N109 0.99 10.09 15.64; C110 1.64 10.12 16.95; H111 1.45 12.16 15.64; H112 2.55 11.19 14.66; H113 0.84 11.55 14.12; H114 1.48 9.22 17.53; H115 2.73 10.25 16.84; H116 1.29 10.97 17.55; C117 -3.54 9.79 15.23; N118 -2.18 10.15 14.76; C119 -1.87 11.41 15.46; H120 -3.82 8.78 14.92; H121 -3.60 9.86 16.32; H122 -4.28 10.50 14.82; H123 -1.76 11.24 16.54; H124 -0.96 11.87 15.09; H125 -2.68 12.14 15.31; C126 2.90 5.68 15.19; N127 2.74 6.87 14.36; C128 3.48 7.94 15.02; H129 2.58 5.88 16.22; H130 2.31 4.84 14.82; H131 3.95 5.36 15.25; H132 3.17 8.92 14.66; H133 4.58 7.84 14.87; H134 3.31 7.93 16.10", "the path's end": "Ti74 2.23 11.74 12.43; Ti79 1.43 6.99 12.51; Ti80 -2.12 10.13 12.59; Si87 4.06 6.27 12.58; Si88 0.52 9.48 12.44; Hf97 -0.40 8.69 14.86; C98 -0.61 7.98 17.29; C99 -1.79 7.52 16.68; C100 -1.46 6.54 15.73; C101 -0.05 6.37 15.76; C102 0.47 7.26 16.72; H103 -0.55 8.74 18.05; H104 -2.79 7.85 16.92; H105 -2.15 5.98 15.12; H106 0.51 5.65 15.18; H107 1.51 7.36 16.98; C108 1.53 11.27 14.94; N109 1.04 10.09 15.61; C110 1.67 10.15 16.93; H111 1.51 12.16 15.60; H112 2.59 11.17 14.61; H113 0.87 11.54 14.10; H114 1.47 9.28 17.54; H115 2.76 10.25 16.84; H116 1.33 11.03 17.49; C117 -3.48 9.69 15.26; N118 -2.15 10.10 14.76; C119 -1.85 11.36 15.47; H120 -3.75 8.69 14.92; H121 -3.49 9.70 16.36; H122 -4.25 10.39 14.92; H123 -1.72 11.18 16.55; H124 -0.95 11.83 15.09; H125 -2.68 12.07 15.34; C126 3.30 5.64 15.21; N127 3.37 6.74 14.23; C128 4.03 7.84 14.92; H129 2.80 5.98 16.12; H130 2.76 4.78 14.82; H131 4.31 5.31 15.50; H132 4.20 8.70 14.25; H133 5.00 7.52 15.34; H134 3.41 8.23 15.74"}, "notes_on_the_results": {"doubts": ["At the path's start Hf97–N127 parted already. No saddle was located for that, and one may lie higher.", "By the path's start, Si84–Si96 parted too. The energies include that."]}}, {"sort": "scission of its Hf–C₅H₅ bond", "equation": "HfCp(NMe₂)₃ → Hf(NMe₂)₃* + C₅H₅*", "reacting_bonds": {"where_the_path's_search_began": "with the molecule's Hf brought to a Si atom bonded to two Si and four Ti, and its C to a Ti atom bonded to eight Si and two Ti", "bonds_to_break": ["Hf97–C98", "Hf97–C99", "Hf97–C100", "Hf97–C101", "Hf97–C102"], "pairs_that_the_search_drew_together": ["Hf97–Si93", "C102–Ti79"]}, "outcome": "One saddle was found on the path.", "doubts": ["Some of these results are doubtful; see the notes after them."], "values": [{"quantity": "barrier, from the bound molecule to the highest saddle", "eV": {"r²SCAN+rVV10": 0.51, "optB88-vdW": 0.5, "rev-vdW-DF2": 0.47, "RPBE": 0.29}, "agreement": "The slab's 3 methods with dispersion span 0.04 eV, or 8% of r²SCAN+rVV10's value."}, {"quantity": "energy of the highest saddle, from the reactants apart", "eV": {"r²SCAN+rVV10": -1.81, "optB88-vdW": -1.76, "rev-vdW-DF2": -1.69, "RPBE": 1.07}, "agreement": "The slab's 3 methods with dispersion agree on the sign, and span 0.12 eV, or 7% of r²SCAN+rVV10's value. RPBE, without dispersion, has the opposite sign to r²SCAN+rVV10."}, {"quantity": "reaction energy with all the products on the surface, from the reactants apart", "eV": {"r²SCAN+rVV10": -2.38, "optB88-vdW": -2.32, "rev-vdW-DF2": -2.31, "RPBE": 0.51}, "agreement": "The slab's 3 methods with dispersion agree on the sign, and span 0.07 eV, or 3% of r²SCAN+rVV10's value. RPBE, without dispersion, has the opposite sign to r²SCAN+rVV10."}], "states": [{"state": "the saddle", "is": "a saddle", "energy_eV": -1.81, "lengths_Å": {"Hf97–C98": 4.39, "Hf97–C99": 3.16, "Hf97–C100": 2.72, "Hf97–C101": 3.91, "Hf97–C102": 4.77, "Hf97–Si93": 2.67, "C102–Ti79": 2.39}, "imaginary_wavenumber_per_cm": 59, "bonded_neighbours_Å": {"Ti79": "C102 2.39, C101 2.66, 8 Si at 2.72 to 2.88", "Si93": "Si69 2.49, Si83 2.66, Si87 2.69, Si81 2.85, Ti49 2.58, Ti79 2.72, Ti73 2.79, Ti77 2.80, Hf97 2.67", "Hf97": "N118 2.08, N127 2.32, N109 2.33, H105 2.34, Si93 2.67, Si81 2.75, C100 2.72", "C98": "H103 1.08, C99 1.40, C102 1.42", "C99": "H104 1.08, C98 1.40, C100 1.41", "C100": "H105 1.09, C99 1.41, C101 1.42, Hf97 2.72", "C101": "H106 1.08, C102 1.41, C100 1.42, Ti79 2.66", "C102": "H107 1.08, C101 1.41, C98 1.42, Ti79 2.39"}, "bader_charges_e": {"Ti79": 1.36, "Si93": -0.81, "Hf97": 2.09, "C98": -0.12, "C99": -0.09, "C100": -0.2, "C101": -0.14, "C102": -0.21, "sum over the atoms from the gas": -0.46}, "moments_muB": {"cell": 1.07, "Ti79": 0.03, "Si93": 0.0, "Hf97": 0.0, "C98": 0.0, "C99": 0.0, "C100": 0.0, "C101": 0.0, "C102": 0.0}, "work_function_eV": 3.27, "dipole_e_Å": 0.53, "other_bonds_since_the_reactants": "Ti73–N109, Ti77–N127, Si81–Hf97, Si88–Si90 and Hf97–H105 formed"}, {"state": "the path's end", "is": "a minimum", "energy_eV": -2.38, "lengths_Å": {"Hf97–C98": 5.11, "Hf97–C99": 3.71, "Hf97–C100": 3.68, "Hf97–C101": 5.08, "Hf97–C102": 5.79, "Hf97–Si93": 2.71, "C102–Ti79": 2.46}, "bonded_neighbours_Å": {"Ti79": "C100 2.39, C99 2.40, C101 2.43, C98 2.44, C102 2.46, 8 Si at 2.73 to 3.03", "Si93": "Si69 2.53, Si83 2.63, Si87 2.70, Ti49 2.65, Ti73 2.83, Ti77 2.85, Ti79 2.86, Hf97 2.71", "Hf97": "N118 2.08, N127 2.28, N109 2.28, Si81 2.61, Si93 2.71, C128 2.74, C108 2.75", "C98": "H103 1.08, C99 1.41, C102 1.42, Ti79 2.44", "C99": "H104 1.08, C98 1.41, C100 1.41, Ti79 2.40", "C100": "H105 1.08, C99 1.41, C101 1.41, Ti79 2.39", "C101": "H106 1.08, C100 1.41, C102 1.42, Ti79 2.43", "C102": "H107 1.08, C101 1.42, C98 1.42, Ti79 2.46"}, "bader_charges_e": {"Ti79": 1.39, "Si93": -0.73, "Hf97": 1.96, "C98": -0.15, "C99": -0.16, "C100": -0.16, "C101": -0.15, "C102": -0.14, "sum over the atoms from the gas": -0.55}, "moments_muB": {"cell": 1.03, "Ti79": 0.02, "Si93": 0.0, "Hf97": 0.0, "C98": 0.0, "C99": 0.0, "C100": 0.0, "C101": 0.0, "C102": 0.0}, "work_function_eV": 3.23, "dipole_e_Å": 0.56, "other_bonds_since_the_reactants": "Ti73–N109, Ti77–N127, Ti79–C98, Ti79–C99, Ti79–C100, Ti79–C101, Si81–Hf97 and Si88–Si90 formed, and Si81–Si93, Si83–Si95 and Si84–Si96 parted"}], "notes_on_the_results": {"doubts": ["At the path's start Hf97–C98, Hf97–C101 and Hf97–C102 parted already. No saddle was located for that, and one may lie higher.", "By the path's end, Si81–Si93, Si83–Si95 and Si84–Si96 parted too. The energies include that."]}}], "other_sorts_that_were_searched": [{"sort": "scission of one of its C–H bonds", "equation": "HfCp(NMe₂)₃ → C₁₁H₂₂HfN₃* + H*, by C–H scission", "outcome": "The potential ranked it behind those above, so DFT didn't follow it."}], "rates": {"about": "Rates are by transition-state theory, from each named method's energies on r²SCAN+rVV10's structures, with a value for each temperature. The spread is the range of the methods' logarithms. rev-vdW-DF2 and optB88-vdW are close kin, so their agreement shows little. Gases are ideal, with their translation, rigid rotation, symmetry number and spin. Calculated vibrations are r²SCAN+rVV10's harmonic ones, of the whole molecule and of the surface's light atoms that it engages. A small imaginary one counts as real, and any under 50 cm⁻¹ is raised to that. Estimated vibrations come from a rule of ours, which turns a gas's rigid motions into soft vibrations and is fitted to calculated ones, so their prefactors are only typical ones. On 919 calculated states, most of them outside that fit, it misses the free energy's thermal part by 12% on average (about 13-fold in a rate at 280 °C), and by far more with bulky ligands, so it's shifted to match a like calculated state where there is one. Every site is taken to cover 0.2 nm², to match the calculated one, to ignore its neighbours and to trap each molecule that strikes it while it's empty. Desorption follows from that by detailed balance. “At once” marks a constant over kT/h, about 10¹³ s⁻¹, where this theory fails and no spread is given. A reaction's rate is how fast an unreacted site is converted for good, if that were its only reaction. A product can fall back until its by-product leaves, or until a further step uses it up, which is assumed to take a second. Only the time that a site spends unreacted is counted, so a rate can exceed that step's. The rate includes the wait for a molecule, so it can't exceed the collisions, and methods that all reach that limit may still differ on the barrier. Tunnelling, other conformers and a weakly bound molecule's free gliding are left out, so the spread isn't the whole error. These are single steps on an ideal face, and not rates of growth.", "celsius": [150, 250, 350, 450], "gas_pressure_Pa": 10, "log10_collisions_with_a_site_per_second": [4.1, 4.1, 4.0, 4.0], "the_whole_molecule": {"vibrations": "calculated", "entropy_of_adsorption_J_per_mol_K_at_250_C_and_1_bar": -271, "desorption": {"log10_prefactor_per_second_at_250_C": 22.0, "arrhenius_activation_energy_eV_at_250_C": {"r²SCAN+rVV10": 2.26, "rev-vdW-DF2": 2.1, "optB88-vdW": 2.2}, "log10_rate_constant_per_second": {"r²SCAN+rVV10": [-4.9, 0.3, 3.7, 6.2], "rev-vdW-DF2": [-3.0, 1.8, 5.0, 7.3], "optB88-vdW": [-4.2, 0.8, 4.2, 6.6], "spread": [1.9, 1.5, 1.3, 1.1]}}, "log10_share_of_sites_taken_if_it_did_not_react": {"r²SCAN+rVV10": [0.0, 0.0, -0.2, -2.2], "rev-vdW-DF2": [0.0, 0.0, -1.0, -3.3], "optB88-vdW": [0.0, 0.0, -0.4, -2.6], "spread": [0.0, 0.0, 0.8, 1.1]}}, "reactions": [{"equation": "HfCp(NMe₂)₃ → Hf(C₅H₅)(NMe₂)₂* + NMe₂*", "note": "By r²SCAN+rVV10 at 150 °C its product mostly falls back, so its rate rests on the assumed further step, and would be higher if that is quicker, as when its parts move apart on the metal or one of them desorbs.", "vibrations": "calculated", "over_its_transition_state_from_the_bound_molecule": {"log10_prefactor_per_second_at_250_C": 12.0, "arrhenius_activation_energy_eV_at_250_C": {"r²SCAN+rVV10": 0.05, "rev-vdW-DF2": 0.03, "optB88-vdW": 0.1}, "log10_rate_constant_per_second": {"r²SCAN+rVV10": [11.4, 11.6, 11.6, 11.7], "rev-vdW-DF2": [11.7, 11.8, 11.8, 11.8], "optB88-vdW": [10.8, 11.1, 11.2, 11.3], "spread": [0.9, 0.7, 0.6, 0.5]}}, "log10_reverse_rate_constant_per_second": {"r²SCAN+rVV10": [8.2, 9.1, 9.7, 10.2], "rev-vdW-DF2": [8.8, 9.6, 10.1, 10.5], "optB88-vdW": [9.0, 9.7, 10.2, 10.6], "spread": [0.8, 0.6, 0.5, 0.4]}, "log10_rate_of_first_reaching_its_product_per_site_per_second": {"r²SCAN+rVV10": [4.1, 4.1, 4.0, 4.0], "rev-vdW-DF2": [4.1, 4.1, 4.0, 4.0], "optB88-vdW": [4.1, 4.1, 4.0, 4.0], "spread": [0.0, 0.0, 0.0, 0.0]}, "log10_rate_per_site_per_second_if_it_were_the_only_reaction": {"r²SCAN+rVV10": [3.2, 2.4, 1.7, -0.7], "rev-vdW-DF2": [2.9, 2.2, 0.6, -2.0], "optB88-vdW": [1.9, 1.3, 0.6, -1.9], "spread": [1.3, 1.1, 1.1, 1.3]}}, {"equation": "HfCp(NMe₂)₃ → Hf(NMe₂)₃* + C₅H₅*", "note": "By r²SCAN+rVV10 at 150 °C its product mostly falls back, so its rate rests on the assumed further step, and would be higher if that is quicker, as when its parts move apart on the metal or one of them desorbs.", "vibrations": "calculated and estimated", "over_its_transition_state_from_the_bound_molecule": {"log10_prefactor_per_second_at_250_C": 12.0, "log10_rate_constant_per_second": {"r²SCAN+rVV10": [5.6, 6.8, 7.6, 8.2], "rev-vdW-DF2": [6.1, 7.2, 8.0, 8.5], "optB88-vdW": [5.8, 7.0, 7.8, 8.3], "spread": [0.5, 0.4, 0.4, 0.3]}}, "log10_rate_per_site_per_second_if_it_were_the_only_reaction": {"r²SCAN+rVV10": [-0.6, -0.7, -0.9, -3.0], "rev-vdW-DF2": [0.4, 0.2, -1.0, -3.5], "optB88-vdW": [-0.6, -0.7, -1.1, -3.4], "spread": [1.0, 0.9, 0.2, 0.5]}}]}, "notes_on_the_results": {"doubts": ["This four-layer slab takes a slight (2×1) distortion, which is calculated and not a measured one.", "The bound molecule has a bond far longer than in the gas (Hf–C, by 63%), so it's only loosely called whole. Its binding, and the barriers that count from it, are those of a molecule that has already opened or partly come apart."]}, "run_times": ["placing of the adsorbate's starts, by geometry alone: 8 s on 4 vCPUs (Intel Xeon).", "relaxations with a learned potential, and not DFT, 2 runs (134 atoms): 1 to 40 s each on one shared H100.", "anneals by molecular dynamics, and relaxations with a learned potential, and not DFT, 3 runs (134 atoms): 38 to 108 s each on one shared H100.", "search for poses with the learned potential PET-MAD-S 1.6.0 and D3 (134 atoms): 1,441 s on 16 vCPUs (AMD EPYC).", "r²SCAN+rVV10 relaxation, with the learned potential PET-MAD choosing the steps, 9 runs (96 to 134 atoms): 149 to 791 s each on 16 vCPUs (AMD EPYC, Intel Xeon).", "r²SCAN+rVV10 single point, with a search for lower electronic states, 10 runs (96 to 134 atoms): 641 to 4,067 s each on 16 vCPUs (AMD EPYC, Intel Xeon).", "r²SCAN+rVV10 relaxation of a molecule in the DFT code, with the learned potential PET-MAD choosing the steps (38 atoms): 99 s on 16 vCPUs (AMD EPYC).", "r²SCAN+rVV10 single point of a molecule in the DFT code, with a search for lower electronic states (38 atoms): 65 s on 16 vCPUs (AMD EPYC).", "search for the step's paths with the learned potential PET-MAD and D3(BJ), 3 runs (134 atoms): 3,194 to 4,387 s each on 32 vCPUs (AMD EPYC, Intel Xeon).", "r²SCAN+rVV10 search for saddles and their ends in the DFT code, with the learned potential PET-MAD choosing the steps, 2 runs (134 atoms): 3,163 to 3,182 s each on 32 vCPUs (AMD EPYC, Intel Xeon).", "r²SCAN+rVV10 search for saddles and their ends in the DFT code, with the learned potential PET-MAD choosing the steps, 2 runs (134 atoms): 174 to 398 s each on one H100.", "r²SCAN+rVV10 search for saddles and their ends in the DFT code, with the learned potential PET-MAD choosing the steps, 2 runs (134 atoms): 3,480 to 11,994 s each on 16 vCPUs (AMD EPYC).", "r²SCAN+rVV10 relaxation, with the learned potential PET-MAD choosing the steps (134 atoms): 2,020 s on 32 vCPUs (Intel Xeon).", "r²SCAN+rVV10 single point, with a search for lower electronic states (134 atoms): 1,361 s on 32 vCPUs (Intel Xeon).", "rev-vdW-DF2 single point of a molecule in the DFT code, with a search for lower electronic states (38 atoms): 35 s on 16 vCPUs (AMD EPYC).", "optB88-vdW single point of a molecule in the DFT code, with a search for lower electronic states (38 atoms): 25 s on 16 vCPUs (AMD EPYC).", "RPBE single point of a molecule in the DFT code, with a search for lower electronic states (38 atoms): 15 s on 16 vCPUs (AMD EPYC).", "rev-vdW-DF2 single point, with a search for lower electronic states, 2 runs (96 to 134 atoms): 279 to 962 s each on 16 vCPUs (AMD EPYC, Intel Xeon).", "optB88-vdW single point, with a search for lower electronic states, 2 runs (96 to 134 atoms): 262 to 571 s each on 16 vCPUs (AMD EPYC).", "RPBE single point, with a search for lower electronic states, 2 runs (96 to 134 atoms): 260 to 691 s each on 16 vCPUs (AMD EPYC).", "rev-vdW-DF2 single points on 3 structures in the DFT code, with a search for lower electronic states (134 atoms): 1,415 s on 32 vCPUs (Intel Xeon).", "optB88-vdW single points on 3 structures in the DFT code, with a search for lower electronic states (134 atoms): 1,782 s on 32 vCPUs (Intel Xeon).", "RPBE single points on 3 structures in the DFT code, with a search for lower electronic states (134 atoms): 1,524 s on 32 vCPUs (Intel Xeon).", "rev-vdW-DF2 single points on 3 structures in the DFT code, with a search for lower electronic states (134 atoms): 2,147 s on 16 vCPUs (Intel Xeon).", "optB88-vdW single points on 3 structures in the DFT code, with a search for lower electronic states (134 atoms): 1,829 s on 16 vCPUs (Intel Xeon).", "RPBE single points on 3 structures in the DFT code, with a search for lower electronic states (134 atoms): 1,394 s on 16 vCPUs (AMD EPYC).", "r²SCAN+rVV10 force constants by finite differences in the DFT code, 30 runs (38 to 134 atoms): 1,421 to 6,081 s each on 16 vCPUs (AMD EPYC, Intel Xeon)."]}